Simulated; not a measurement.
{"title": "A matched pair for the selective deposition of HfO₂: Hf(NO₃)₄, with SiMe₂(NMe₂)₂ as the inhibitor, on W(110) and on SiO₂", "precursor": "Hf(NO₃)₄ [tetrakis(nitrato)hafnium]", "inhibitor": "SiMe₂(NMe₂)₂ [bis(dimethylamino)dimethylsilane]", "co-reactant": "H₂O [water]", "series": ["Selective deposition: each precursor, after SiMe₂(NMe₂)₂ [bis(dimethylamino)dimethylsilane], on two surfaces. The first is bare W(110), and the second is amorphous SiO₂ with 4.1 OH per nm²", "Selective deposition: Hf(NO₃)₄ [tetrakis(nitrato)hafnium], after each inhibitor, on two surfaces. The first is bare W(110), and the second is amorphous SiO₂ with 4.1 OH per nm²"], "method": "Plane-wave PAW DFT, on periodic slabs. Learned potentials quenched any glass and proposed the poses and paths, and r²SCAN+rVV10 refined the lowest, so it gives the structures, bond lengths and charges. The other functionals' energies are single points on those structures, with hybrids only where the slab has a gap. A lower pose or path may exist, and only a few sorts of first reaction were searched. On a layer those were up to three sorts at what is left of the surface, and one attack on the inhibitor.", "known_errors": "Such calculations failed our test of whether they predict a measured selectivity. A kinetic rule, which we fixed beforehand, turned their energies into a call of growth on one surface, on the other, or with no selectivity. It was right for 22 of 50 published cases (44%), where always saying “no selectivity” is right for 25. Of the 25 selective cases it got 6 and had 3 backwards, and it called 9 of the other 25 selective. Where all the functionals agreed it was right for 19 of 38. On 24 further cases it got 11, as does that same guess. This tests the slabs, the energies and that rule together, and says nothing of any one energy's accuracy. The simpler comparisons of rates that are given here weren't tested themselves, and neither they nor the methods' agreement should be read as a forecast of whether or where a film grows. Each surface is one small, ideal patch, which is taken to stay as it is. A rate is that of the most reactive site that was found, however scarce, so a face with few such sites can seem as reactive as one with many. Steps, grain boundaries, dirt, later reactions, the precursor's decomposition in the gas and the growth of nuclei are left out, so a ratio of first steps' rates isn't a film's selectivity. This method's transition states missed our check against measurements: r²SCAN+rVV10 put 18 of 19, mostly of small molecules on silicon and metals, lower against the gas than experiments do, and was off by 0.38 eV on average (76% of their mean size, or 3.7 decades in a rate at 250 °C), and rev-vdW-DF2 by 0.30 eV (59%). A second check judged r²SCAN+rVV10's mean errors by pass marks that we fixed beforehand. Its measurements are mostly of small molecules, and its desorptions mostly of weakly bound ones, near 200 K. The 55 free-energy barriers to desorption from metals were 22% off, mostly too high, which passes, but is no better than guessing one value for all (rev-vdW-DF2 was 30% off, mostly too low, and misses). Without Au and Ag r²SCAN+rVV10's error is 32%, which would miss. The 31 on bare oxides and graphite were 18% off, which passes (rev-vdW-DF2 was 29% off, and misses). The 20 prefactors of desorption were 1.5 decades off, mostly too high, which only just passes, but is no better than guessing one value for all. The 16 free-energy barriers to a first reaction on metals were 26% off, mostly too low, which misses (rev-vdW-DF2 was 26% off, mostly too low, and misses). The 14 free-energy barriers to a layer's decomposition on metals were 51% off, mostly too high, which misses, and is no better than guessing one value for all (rev-vdW-DF2 was 50% off, and misses). The worst was four times too high, in a perfect layer that left its fragments no free site, and 3 more layers gave no value. The 10 chances that a precursor reacts at a collision were 4.2 decades off, too high in 8, which misses, and is no better than guessing one value for all (rev-vdW-DF2 was 4.0 decades off, too high in 8, and misses). About half of those references are our estimates from the dose that saturates a face, whereas the calculation is for its best site. The 12 chances that H₂ or CH₄ reacts at a collision with a metal were 1.6 decades off, too high in 12, which passes (rev-vdW-DF2 was 1.0 decades off, too high in 10, and passes). The 43 full layers' densities were 27% off, which misses. On metals the outcome was right for 42 of 43 molecules that react on heating, and 18 of 27 that leave whole, which misses. Another 5 of its slowest cases hadn't ended. No rate was checked for a precursor of Mo, Ru or Hf, on a native oxide, or for any precursor on a layer. The SiO₂ slab isn't in its lowest form. The values here count from the slab as it was prepared, unless they say otherwise.", "definitions": "Energies are electronic ones, in eV, with no zero-point term. A binding energy, a top and a reaction energy count from the surface and the molecule apart, and are negative where they lie lower. A reaction's top is its highest saddle, or what stands in for one, and its products may lie higher still. Its barrier is that top above the whole molecule's bound state, as it's given. No barrier was searched between that state and the gas or a path's start, so the desorption barrier is taken as the binding's size. A reaction's values are those of the site where its path was followed, and its product may lie lower at another. A table of the fastest reaction's rates takes each method's own fastest at each temperature. But on a layer each reaction's way in from the gas was followed too, and gives the top where it's the harder step. A layer's loss counts from the intact layer, with any co-reactant apart. It's that of one of the better-held molecules, so a weaker one may go sooner, and the last ones later. A method that has no value for it is given r²SCAN+rVV10's in the fates. Those and the uptakes are a freshly dosed layer's, before any co-reactant. A star marks what is bound to the surface, and ·H a molecule or ligand that has taken up a hydrogen.", "rates": {"about": "Rates are by transition-state theory, from each named method's energies on r²SCAN+rVV10's structures, with a value for each temperature. The spread is the range of the methods' logarithms. rev-vdW-DF2 and optB88-vdW are close kin, so their agreement shows little. Gases are ideal, with their translation, rigid rotation, symmetry number and spin. Calculated vibrations are r²SCAN+rVV10's harmonic ones, of the whole molecule and of the surface's light atoms that it engages. A small imaginary one counts as real, and any under 50 cm⁻¹ is raised to that. Estimated vibrations come from a rule of ours, which turns a gas's rigid motions into soft vibrations and is fitted to calculated ones, so their prefactors are only typical ones. On 919 calculated states, most of them outside that fit, it misses the free energy's thermal part by 12% on average (about 13-fold in a rate at 280 °C), and by far more with bulky ligands, so it's shifted to match a like calculated state where there is one. For a bulky precursor that is bonded or reacting on an insulator's layer, that shift instead comes from fits of ours to how tightly its structure is held, made on about 4,000 calculated states. With each face left out in turn, they miss those states' thermal part by 5% on average (about threefold in a rate at 250 °C). They're less sure in the most crowded states, and at a top that is no saddle. On a conductor's layer the same fits are used, and are less sure, since they were made on insulators. They're corrected there by half of their mean miss on the clean face, for that precursor or else for others. Every site is taken to cover 0.2 nm², to match the calculated one, to ignore its neighbours and to trap each molecule that strikes it while it's empty. Desorption follows from that by detailed balance. “At once” marks a constant over kT/h, about 10¹³ s⁻¹, where this theory fails and no spread is given. A reaction's rate is how fast an unreacted site is converted for good, if that were its only reaction. A product can fall back until its by-product leaves, or until a further step uses it up, which is assumed to take a second. Only the time that a site spends unreacted is counted, so a rate can exceed that step's. A reaction with no barrier, whose product lies below the bound molecule, is taken straight from the gas, with no wait as that molecule, so its rate is an upper limit. A layer's group that leaves as a molecule counts as lost only once it's in the gas. An H atom that splits off an arriving molecule on a metal is assumed not to return. The rate includes the wait for a molecule, so it can't exceed the collisions, and methods that all reach that limit may still differ on the barrier. Tunnelling, other conformers and a weakly bound molecule's free gliding are left out, so the spread isn't the whole error. These are single steps on an ideal face, and not rates of growth.", "celsius": [150, 250, 350], "pressures_Pa": {"precursor": 10, "inhibitor": 100, "co-reactant": 100}}, "surfaces": {"W(110)": {"is": "bare W(110)", "work_function_eV": {"r²SCAN+rVV10": 4.99}}, "SiO₂": {"is": "amorphous SiO₂ with 4.1 OH per nm²", "note": "This is one patch of 1.5 nm² of one glass, whose sites differ from each other and from other patches'. It has strained small rings, and hollows about 5 Å deep.", "slab's_band_edges_from_the_vacuum_eV": {"r²SCAN+rVV10": {"highest_filled": -8.15, "lowest_empty": -1.93}, "HSE06-D3(BJ)": {"highest_filled": -9.09, "lowest_empty": -1.75}}}}, "precursor_on_the_clean_surfaces": {"W(110)": {"cell": "1.13 nm², 64 atoms before the gas, 3×3 k-points and 540 eV", "doubts": ["Some of these results are doubtful; see the notes after them."], "whole_molecule": "No adsorbed state in which it stays whole is given.", "fastest_reaction_by_r²SCAN+rVV10_at_250_C": {"equation": "Hf(NO₃)₄ → HfN₃O₁₀* + O* + NO*, in which further bonds part too", "doubts": ["Some of these results are doubtful; see the notes after them."], "sort": "scission of its N–O bond", "bader_charge_of_the_gas's_atoms_at_its_end_e": -3.96, "reaction_energy_eV": {"r²SCAN+rVV10": -11.21, "rev-vdW-DF2": -10.42, "optB88-vdW": -10.83, "spread": "0.79 eV (7%)"}, "vibrations": "calculated", "notes_on_the_results": {"doubts": ["No barrier was found on the path to its product, so its rate is an upper limit.", "Bonds other than its own changed too, and the energies include that."]}}, "notes_on_the_results": {"doubts": ["No bound state of the whole molecule was found, as the poses that DFT relaxed reacted.", "The search for poses also met a reacted state (Hf(NO₃)₄ → HfN₃O₇* + NO* + O* + O* + O* + O*) at about -26.1 eV in r²SCAN+rVV10, below the bound molecule and every product on the surface that is given. No path to it is given, so the molecule may be held more firmly than these values and rates suggest."]}}, "SiO₂": {"cell": "1.45 nm², 101 atoms before the gas, 1×1 k-points and 540 eV", "whole_molecule": {"held_by": "1 bond between its Hf and the face's O and 2 hydrogen bonds between its O and the face's H", "shortest_distances_Å": {"its Hf to the face's O": 2.3, "its O to the face's H": 1.88}, "its_most_stretched_bond": "Hf–O, by 8%", "bader_charge_of_the_bound_molecule_e": -0.08, "binding_energy_eV": {"r²SCAN+rVV10": -1.58, "rev-vdW-DF2": -1.32, "optB88-vdW": -1.7, "HSE06-D3(BJ)": -1.44, "ωB97M-V": -1.6, "spread": "0.38 eV (24%)"}, "vibrations": "calculated", "desorption": {"log10_prefactor_per_second_at_250_C": 20.7, "log10_rate_constant_per_second": {"r²SCAN+rVV10": [3.1, 6.4, 8.7], "rev-vdW-DF2": [6.2, 9.0, 10.8], "optB88-vdW": [1.6, 5.3, 7.7], "HSE06-D3(BJ)": [4.7, 7.8, 9.8], "ωB97M-V": [2.8, 6.3, 8.6], "spread": [4.6, 3.7, 3.1]}}}, "fastest_reaction_by_r²SCAN+rVV10_at_250_C": {"equation": "O–H* + Hf(NO₃)₄ → O–Hf(NO₃)₃* + HNO₃", "sort": "exchange of its NO₃ with the face's O–H", "lengths_at_its_top_Å": {"O–H, parting": 0.97, "H–O, forming": 2.13, "Hf–O, forming": 2.3}, "reaction_energy_with_the_by_product_in_the_gas_eV": {"r²SCAN+rVV10": -0.33, "rev-vdW-DF2": -0.19, "optB88-vdW": -0.35, "HSE06-D3(BJ)": -0.32, "ωB97M-V": -0.33, "spread": "0.16 eV (48%)"}, "the_same_with_the_product_settled_to_a_lower_form_which_the_rates_do_not_use_eV": {"r²SCAN+rVV10": -0.5, "rev-vdW-DF2": -0.39, "optB88-vdW": -0.57, "HSE06-D3(BJ)": -0.51, "ωB97M-V": -0.5, "spread": "0.18 eV (36%)"}, "desorption_barrier_of_the_by_product_eV": {"r²SCAN+rVV10": 0.69, "rev-vdW-DF2": 0.54, "optB88-vdW": 0.64, "HSE06-D3(BJ)": 0.54, "ωB97M-V": 0.65, "spread": "0.15 eV (22%)"}, "vibrations": "calculated", "log10_prefactor_per_second_at_250_C": 14.6}}}, "inhibitor_on_the_clean_surfaces": {"W(110)": {"cell": "1.13 nm², 64 atoms before the gas, 3×3 k-points and 510 eV", "whole_molecule": {"held_by": "2 bonds between its N and the face's W", "shortest_distances_Å": {"its N to the face's W": 2.38}, "its_most_stretched_bond": "Si–N, by 5%", "bader_charge_of_the_bound_molecule_e": -0.11, "binding_energy_eV": {"r²SCAN+rVV10": -1.95, "rev-vdW-DF2": -1.6, "optB88-vdW": -1.61, "spread": "0.35 eV (18%)"}, "vibrations": "calculated", "desorption": {"log10_prefactor_per_second_at_250_C": 20.9, "log10_rate_constant_per_second": {"r²SCAN+rVV10": [-1.4, 2.9, 5.7], "rev-vdW-DF2": [2.7, 6.2, 8.5], "optB88-vdW": [2.5, 6.1, 8.4], "spread": [4.1, 3.3, 2.8]}}}, "fastest_reaction_by_r²SCAN+rVV10_at_250_C": {"equation": "SiMe₂(NMe₂)₂ → C₆H₁₇N₂Si* + H*, by C–H scission", "sort": "scission of one of its C–H bonds", "lengths_at_its_top_Å": {"C–H, parting": 1.41}, "bader_charge_of_the_gas's_atoms_at_its_end_e": -0.96, "vibrations": "calculated and estimated", "log10_prefactor_per_second_at_250_C": 12.4}, "other_reactions": [{"equation": "SiMe₂(NMe₂)₂ → SiMe₂(NMe₂)* + NMe₂*", "doubts": ["Some of these results are doubtful; see the notes after them."], "notes_on_the_results": {"doubts": ["On its path the molecule comes near its periodic image, so the values include that contact.", "Its reaction energy is that of a lower form of the product, to which no way was calculated."]}}]}, "SiO₂": {"cell": "1.45 nm², 101 atoms before the gas, 1×1 k-points and 540 eV", "whole_molecule": {"held_by": "2 hydrogen bonds between its N and the face's H", "shortest_distances_Å": {"its N to the face's H": 1.6}, "bader_charge_of_the_bound_molecule_e": 0.17, "binding_energy_eV": {"r²SCAN+rVV10": -1.3, "rev-vdW-DF2": -1.23, "optB88-vdW": -1.45, "HSE06-D3(BJ)": -1.28, "ωB97M-V": -1.21, "spread": "0.24 eV (18%)"}, "vibrations": "calculated", "desorption": {"log10_prefactor_per_second_at_250_C": 20.2, "log10_rate_constant_per_second": {"r²SCAN+rVV10": [5.7, 8.5, 10.3], "rev-vdW-DF2": [6.5, 9.1, 10.9], "optB88-vdW": [3.9, 7.0, 9.1], "HSE06-D3(BJ)": [5.9, 8.6, 10.4], "ωB97M-V": [6.7, 9.3, 11.0], "spread": [2.8, 2.3, 1.9]}}}, "fastest_reaction_by_r²SCAN+rVV10_at_250_C": {"equation": "O–H* + SiMe₂(NMe₂)₂ → O–SiMe₂(NMe₂)* + HNMe₂", "sort": "exchange of its NMe₂ with the face's O–H", "lengths_at_its_top_Å": {"O–H, parting": 1.95, "H–N, forming": 1.02, "Si–O, forming": 2.2}, "desorption_barrier_of_the_by_product_eV": {"r²SCAN+rVV10": 0.41, "rev-vdW-DF2": 0.37, "optB88-vdW": 0.54, "HSE06-D3(BJ)": 0.41, "ωB97M-V": 0.45, "spread": "0.17 eV (41%)"}, "vibrations": "calculated", "log10_prefactor_per_second_at_250_C": 11.3}}}, "inhibitor_layers": {"W(110)": {"form": "a layer of SiC₄H₁₂N and C₂H₆N from SiMe₂(NMe₂)₂, held by Si–W and N–W bonds (SiMe₂(NMe₂)₂ → SiC₄H₁₂N* + C₂H₆N*)", "molecules_in_the_cell": 2, "molecules_per_nm2": 1.3, "height_Å": 4.6, "bonds_to_the_face_of_its_largest_fragment": {"Si–W": {"for_each_molecule": 2.0, "mean_Å": 2.73}, "N–W": {"for_each_molecule": 1.0, "mean_Å": 2.28}}, "share_of_the_face_hidden_from_above": 0.83, "widest_opening_from_above_Å": 2.0, "widest_opening_with_one_missing_Å": 6.2, "energy_of_adding_the_first_eV": {"r²SCAN+rVV10": -3.34, "rev-vdW-DF2": -3.0, "optB88-vdW": -2.93, "spread": "0.41 eV (12%)"}, "loss_by_heat": {"equation": "C₄H₁₂NSi* → CH₃* + C₃H₉NSi*", "doubts": ["Only the scission of one of each molecule's Si–C bonds was searched. Its other bonds may part far sooner.", "Some of these results are doubtful; see the notes after them."], "reaction_energy_eV": {"r²SCAN+rVV10": 0.48, "rev-vdW-DF2": 0.46, "optB88-vdW": 0.49, "spread": "0.03 eV (6%)"}, "vibrations": "calculated and estimated", "log10_rate_of_crossing_its_top_per_molecule_per_second": {"r²SCAN+rVV10": [4.2, 5.9, 7.0], "rev-vdW-DF2": [4.4, 6.0, 7.1], "optB88-vdW": [4.0, 5.7, 6.9], "spread": [0.4, 0.3, 0.2]}, "notes_on_the_results": {"doubts": ["By r²SCAN+rVV10 at 250 °C its product mostly falls back, so its rate of crossing is an upper limit on its decomposing by this path.", "In C₄H₁₂NSi* → CH₃* + C₃H₉NSi* nothing was followed to the gas. Its products lie where the path ended, which may be far above their lowest places. So the molecule may decompose nearly as fast as it crosses that top."]}}, "loss_by_H₂O": {"equation": "C₄H₁₂NSi* + H₂O → C₄H₁₃NOSi + H*", "doubts": ["Some of these results are doubtful; see the notes after them."], "reaction_energy_with_the_by_product_in_the_gas_eV": {"r²SCAN+rVV10": 0.48, "rev-vdW-DF2": 0.45, "optB88-vdW": 0.45, "spread": "0.03 eV (6%)"}, "vibrations": "calculated", "log10_rate_per_molecule_per_second": {"r²SCAN+rVV10": [-5.7, -0.9, 2.3], "rev-vdW-DF2": [-2.1, 1.9, 2.4], "optB88-vdW": [-2.4, 1.7, 2.1], "spread": [3.6, 2.8, 0.3]}, "notes_on_the_results": {"doubts": ["Its path passes through a minimum at -1.71 eV in r²SCAN+rVV10, and its rate includes the wait there, with another state's vibrations standing in for that minimum's.", "The layer is crowded, in that its weakest molecule gains 0.4 eV less than a lone one in r²SCAN+rVV10. Any one molecule's loss can relieve that, so a fast loss may only thin the layer."]}}}, "SiO₂": {"form": "a layer of SiC₄H₁₂N from SiMe₂(NMe₂)₂, held by Si–O bonds, in place of some of the face's H (SiMe₂(NMe₂)₂ + H* → SiC₄H₁₂N* + C₂H₇N)", "molecules_in_the_cell": 3, "molecules_per_nm2": 2.1, "height_Å": 3.8, "bonds_to_the_face": {"Si–O": {"for_each_molecule": 1.0, "mean_Å": 1.68}}, "share_of_the_face_hidden_from_above": 0.74, "widest_opening_from_above_Å": 4.0, "widest_opening_with_one_missing_Å": 6.1, "face's_protons_left_in_the_cell": {"O–H": 3}, "energy_of_adding_the_first_eV": {"r²SCAN+rVV10": -1.47, "rev-vdW-DF2": -1.4, "optB88-vdW": -1.56, "HSE06-D3(BJ)": -1.49, "ωB97M-V": -1.41, "spread": "0.16 eV (11%)"}, "loss_by_heat": {"equation": "C₄H₁₂NOSi* + H* → C₄H₁₃NOSi", "doubts": ["Some of these results are doubtful; see the notes after them."], "reaction_energy_with_the_by_product_in_the_gas_eV": {"r²SCAN+rVV10": 2.52, "rev-vdW-DF2": 2.26, "optB88-vdW": 2.59, "HSE06-D3(BJ)": 2.54, "ωB97M-V": 2.56, "spread": "0.33 eV (13%)"}, "vibrations": "calculated", "log10_rate_per_molecule_per_second": {"r²SCAN+rVV10": [-11.2, -6.6, -3.4], "rev-vdW-DF2": [-9.2, -4.9, -2.0], "optB88-vdW": [-10.5, -5.7, -2.6], "HSE06-D3(BJ)": [-10.9, -6.3, -3.2], "ωB97M-V": [-10.9, -6.3, -3.2], "spread": [2.0, 1.7, 1.4]}, "notes_on_the_results": {"doubts": ["Another proposed path, which might be lower, came to nothing in DFT.", "A path with a saddle 0.22 eV lower was passed over, for its poorer product or its other stages.", "The layer is crowded, in that its weakest molecule gains 0.5 eV less than a lone one in r²SCAN+rVV10. Any one molecule's loss can relieve that, so a fast loss may only thin the layer."]}}, "loss_by_H₂O": {"equation": "C₄H₁₂NSi* + H₂O → C₄H₁₃NOSi + H*", "doubts": ["Some of these results are doubtful; see the notes after them."], "reaction_energy_with_the_by_product_in_the_gas_eV": {"r²SCAN+rVV10": 0.35, "rev-vdW-DF2": 0.25, "optB88-vdW": 0.52, "HSE06-D3(BJ)": 0.47, "ωB97M-V": 0.52, "spread": "0.27 eV (77%)"}, "vibrations": "calculated", "log10_rate_per_molecule_per_second": {"r²SCAN+rVV10": [-10.5, -8.3, -6.8], "rev-vdW-DF2": [-10.3, -8.2, -6.7], "optB88-vdW": [-10.3, -8.2, -6.7], "HSE06-D3(BJ)": [-11.8, -9.4, -7.7], "ωB97M-V": [-11.7, -9.3, -7.7], "spread": [1.5, 1.2, 1.0]}, "notes_on_the_results": {"doubts": ["The layer is crowded, in that its weakest molecule gains 0.5 eV less than a lone one in r²SCAN+rVV10. Any one molecule's loss can relieve that, so a fast loss may only thin the layer."]}}}}, "precursor_on_a_full_layer": {"W(110)": {"note": "These take the layer as given, though r²SCAN+rVV10 doesn't show it to stay at 150 or 250 or 350 °C.", "cell": "1.48 nm², with 138 atoms in the slab and its layer, 2×2 k-points and a cutoff of 540 eV", "doubts": ["Some of these results are doubtful; see the notes after them."], "not_searched": ["No further reaction was searched, since in the learned potential the precursor reacts freely with the face itself."], "whole_molecule": {"held_by": "the charge that it has traded with the surface, with no bond or hydrogen bond, going by distances", "shortest_distances_Å": {"its O to an inhibitor's H": 2.48}, "height_of_its_Hf_above_the_undisturbed_layer's_highest_heavy_atom_Å": 3.0, "bader_charge_of_the_bound_molecule_e": -0.53, "binding_energy_eV": {"r²SCAN+rVV10": -0.96, "rev-vdW-DF2": -0.88, "optB88-vdW": -1.14, "spread": "0.26 eV (27%)"}, "vibrations": "estimated", "desorption": {"log10_prefactor_per_second_at_250_C": 17.7, "log10_rate_constant_per_second": {"r²SCAN+rVV10": [7.5, 9.5, 10.8], "rev-vdW-DF2": [8.5, 10.3, 11.5], "optB88-vdW": [5.4, 7.7, 9.3], "spread": [3.1, 2.6, 2.2]}}}, "fastest_reaction_by_r²SCAN+rVV10_at_250_C": {"equation": "Hf(NO₃)₄ → HfN₄O₁₂*, with its ring open, where the product has changes beyond this equation (1 O parted from the Hf and 2 more N–O bonds parted)", "doubts": ["Some of these results are doubtful; see the notes after them."], "sort": "scission of its N–O bond", "lengths_at_its_top_Å": {"N–O, parting": 1.61}, "reaction_energy_eV": {"r²SCAN+rVV10": -10.3, "rev-vdW-DF2": -9.56, "optB88-vdW": -9.98, "spread": "0.74 eV (7%)"}, "vibrations": "estimated", "notes_on_the_results": {"doubts": ["Its product has a HfN₃O₁₀ with no bond to the face or the layer. Whether that would stay wasn't calculated.", "Other bonds changed too, or an inhibitor was pushed up, and the energies include that."]}}, "other_reactions": [{"equation": "Hf(NO₃)₄ → its products* (N–O parted)", "doubts": ["Some of these results are doubtful; see the notes after them."], "r²SCAN+rVV10": {"reaction_energy_eV": -5.85}, "notes_on_the_results": {"doubts": ["No barrier was found.", "That nothing hinders its way from the gas is the learned potential's finding alone."]}}], "notes_on_the_results": {"doubts": ["The bound precursor is partly or wholly an ion, with no bond to the face or the layer. Such ions repel, so this binding holds only for about one to a cell, and doesn't show that they would fill the sites. No hybrid checked that transfer of charge, which semilocal functionals tend to overstate."]}}, "SiO₂": {"cell": "1.45 nm², with 152 atoms in the slab and its layer, 1×1 k-points and a cutoff of 540 eV", "whole_molecule": {"held_by": "no bond or hydrogen bond, going by distances", "shortest_distances_Å": {"its O to the face's Si": 3.23}, "height_of_its_Hf_above_the_undisturbed_layer's_highest_heavy_atom_Å": 1.5, "bader_charge_of_the_bound_molecule_e": -0.05, "binding_energy_eV": {"r²SCAN+rVV10": -0.55, "rev-vdW-DF2": -0.45, "optB88-vdW": -0.75, "HSE06-D3(BJ)": -0.52, "spread": "0.30 eV (55%)"}, "vibrations": "estimated", "desorption": {"log10_rate_constant_per_second": {"r²SCAN+rVV10": [12.4, "at once", "at once"], "rev-vdW-DF2": ["at once", "at once", "at once"], "optB88-vdW": [10.0, 11.5, 12.5], "HSE06-D3(BJ)": [12.8, "at once", "at once"]}}}, "other_reactions": [{"equation": "O–[C₄H₁₂NSi]* + Hf(NO₃)₄ → O–Hf(NO₃)₃* + [C₄H₁₂NSi]NO₃, where the inhibitor's group is in square brackets", "r²SCAN+rVV10": {"reaction_energy_with_the_by_product_in_the_gas_eV": 0.55}}]}}, "precursor_on_a_layer_with_one_molecule_missing": {"W(110)": {"note": "These take the layer as given, though r²SCAN+rVV10 doesn't show it to stay at 150 or 250 or 350 °C.", "cell": "1.48 nm², with 111 atoms in the slab and its layer, 2×2 k-points and a cutoff of 540 eV", "not_searched": ["No further reaction was searched, since in the learned potential the precursor reacts freely with the face itself."], "whole_molecule": "No adsorbed state in which it stays whole is given.", "fastest_reaction_by_r²SCAN+rVV10_at_250_C": {"equation": "Hf(NO₃)₄ → HfN₄O₁₂*, with its ring open, where the product has changes beyond this equation (1 O parted from the Hf and 5 more N–O bonds parted)", "doubts": ["Some of these results are doubtful; see the notes after them."], "sort": "scission of its N–O bond", "reaction_energy_eV": {"r²SCAN+rVV10": -19.16, "rev-vdW-DF2": -17.5, "optB88-vdW": -18.12, "spread": "1.66 eV (9%)"}, "vibrations": "estimated", "notes_on_the_results": {"doubts": ["No barrier was found on the path to its product, so its rate is an upper limit.", "That nothing hinders its way from the gas is the learned potential's finding alone.", "Its product has a NO with no bond to the face or the layer. Whether that would stay wasn't calculated.", "Other bonds changed too, or an inhibitor was pushed up, and the energies include that."]}}, "other_reactions": [{"equation": "Hf(NO₃)₄ → its products* (N–O parted and O–N parted)", "doubts": ["Some of these results are doubtful; see the notes after them."], "r²SCAN+rVV10": {"reaction_energy_eV": -13.02}, "notes_on_the_results": {"doubts": ["No barrier was found.", "That nothing hinders its way from the gas is the learned potential's finding alone."]}}], "notes_on_the_results": {"doubts": ["No sound bound state of the whole precursor was found, but a pose reacted as DFT relaxed it."]}}, "SiO₂": {"cell": "1.45 nm², with 135 atoms in the slab and its layer, 1×1 k-points and a cutoff of 540 eV", "whole_molecule": {"held_by": "no bond or hydrogen bond, going by distances", "shortest_distances_Å": {"its O to the face's Si": 3.03}, "height_of_its_Hf_above_the_undisturbed_layer's_highest_heavy_atom_Å": -0.7, "bader_charge_of_the_bound_molecule_e": -0.05, "binding_energy_eV": {"r²SCAN+rVV10": -0.91, "rev-vdW-DF2": -0.65, "optB88-vdW": -1.1, "HSE06-D3(BJ)": -0.81, "spread": "0.45 eV (49%)"}, "vibrations": "estimated", "desorption": {"log10_prefactor_per_second_at_250_C": 17.7, "log10_rate_constant_per_second": {"r²SCAN+rVV10": [8.2, 10.0, 11.2], "rev-vdW-DF2": [11.3, 12.5, "at once"], "optB88-vdW": [5.9, 8.2, 9.7], "HSE06-D3(BJ)": [9.3, 10.9, 12.0], "spread": [5.4, 4.3, null]}}}, "fastest_reaction_by_r²SCAN+rVV10_at_250_C": {"equation": "O–H* + Hf(NO₃)₄ → O–Hf(NO₃)₃* + HNO₃", "sort": "exchange of its NO₃ with the face's O–H", "lengths_at_its_top_Å": {"O–H, parting": 1.26, "H–O, forming": 1.15, "Hf–O, forming": 2.09}, "reaction_energy_with_the_by_product_in_the_gas_eV": {"r²SCAN+rVV10": 0.04, "rev-vdW-DF2": 0.11, "optB88-vdW": -0.21, "HSE06-D3(BJ)": -0.08, "spread": "0.32 eV"}, "desorption_barrier_of_the_by_product_eV": {"r²SCAN+rVV10": 0.64, "rev-vdW-DF2": 0.44, "optB88-vdW": 0.56, "HSE06-D3(BJ)": 0.42, "spread": "0.22 eV (34%)"}, "vibrations": "calculated and estimated", "log10_prefactor_per_second_at_250_C": 11.1, "notes_on_the_results": {"doubts": ["The search met a form of the layer that lies 0.30 eV below the one that it was given, and its energies count from that."]}}, "other_reactions": [{"equation": "O–[C₄H₁₂NSi]* + Hf(NO₃)₄ → O–Hf(NO₃)₃* + [C₄H₁₂NSi]NO₃, where the inhibitor's group is in square brackets", "r²SCAN+rVV10": {"reaction_energy_with_the_by_product_in_the_gas_eV": 0.98}, "notes_on_the_results": {"doubts": ["The search met a form of the layer that lies 0.30 eV below the one that it was given, and its energies count from that."]}}], "notes_on_the_results": {"doubts": ["The search met a form of the layer that lies 0.30 eV below the one that it was given, and its energies count from that."]}}}, "comparison": {"about": "These are calculated steps on ideal slabs, and no forecast of whether or where a film grows, even where the methods agree. A rule that we built on such steps called 22 of 50 published cases of selective deposition rightly (44%), where always saying “no selectivity” gets 25. What follows comes from the same states as the rates above. The precursor's uptake is how often an empty site gains it for at least a second. Where the bound molecule stays that long, every collision is assumed to count, less any that a calculated saddle before that state turns back. Otherwise it's the collisions times the chance of its likeliest reaction that leaves its central atom there. It has a range where a product can fall back or carry that atom off, or where the whole molecule, if it ignored its neighbours, would fill most sites but leaves within a second, as the further step that uses that state up takes a second or no time. Where r²SCAN+rVV10 has a by-product leave within that second, its calculated exit is the further step, and gives no range. By our own criterion the inhibitor stays where a lone molecule takes the layer's form within 100 s at 100 Pa, and then can't return to the gas within a second. A form that loses an H to a metal, or an acidic one to a bare metallic nitride's N or a metal's adsorbed O (whose hop to the metal is assumed), stays instead unless it's over 0.2 eV uphill in free energy, with that H adsorbed or gone as H₂ at 0.1 Pa, and always where we lack the H's energy. The layer is then taken to be complete, unless heat removes one of its molecules, or takes one over the top of a scission on a metal (other than a β hydrogen's), within a second, which may only thin it, and the precursor then has no rate. Nor has it where a form that wouldn't last crosses such a top, or loses one of two fragments other than H, sooner than it returns to the gas. Otherwise, where no form stays the surface is taken to be clean, though a few molecules may still break there, and where only another form does, whose layer wasn't calculated, the precursor has no rate. A layer is full by our own cut-off on what a further molecule gains, and a missing molecule's site is as it was before the inhibitor came. Further bonds, cross-links and reactions of a molecule's leftover ligands are left out, and only a few sorts of loss were searched. A form that has given off a by-product is assumed not to return, though on a hydroxylated oxide it might, by taking a neighbouring OH's proton.", "the_inhibitor's_fate": {"W(110)": {"note": "These leave out a possible way of decomposing, which wasn't searched.", "r²SCAN+rVV10": ["thins or decomposes", "thins or decomposes", "thins or decomposes"], "rev-vdW-DF2": ["thins or decomposes", "thins or decomposes", "thins or decomposes"], "optB88-vdW": ["thins or decomposes", "thins or decomposes", "thins or decomposes"]}, "SiO₂": {"r²SCAN+rVV10": ["stays", "stays", "stays"], "rev-vdW-DF2": ["stays", "stays", "stays"], "optB88-vdW": ["stays", "stays", "stays"], "HSE06-D3(BJ)": ["stays", "stays", "stays"], "ωB97M-V": ["stays", "stays", "stays"]}}, "log10_of_the_precursor's_uptake_on_W(110)_over_that_on_SiO₂": {"without the inhibitor": {"r²SCAN+rVV10": ["0.0 to 1.8", 2.6, 3.2], "rev-vdW-DF2": [4.7, 5.0, 5.2], "optB88-vdW": ["0.0 to 1.5", 2.4, 3.0], "spread": [4.7, 2.6, 2.2]}}, "at_250_C": {"the inhibitor": "By r²SCAN+rVV10, on W(110) the inhibitor thins or decomposes, and on SiO₂ it stays. On W(110) heat breaks up a better-held molecule of the layer in very roughly 10^-6 s (C₄H₁₂NSi* → CH₃* + C₃H₉NSi*, +0.5 eV), though its fragments may rejoin. What that leaves can differ from the calculated gap. On W(110) H₂O removes a better-held molecule of the layer in about 10^1 s (C₄H₁₂NSi* + H₂O → C₄H₁₃NOSi + H*, +0.5 eV), which may only thin it, as it's crowded. What that leaves can differ from the calculated gap. On SiO₂ one more molecule would still lower the free energy, by up to 0.5 eV, so a real layer may be denser, and may block better. On SiO₂ each of its molecules keeps a reactive group on its Si, whose further reactions are left out.", "without the inhibitor": "By r²SCAN+rVV10, on W(110) the precursor is taken up by reacting (Hf(NO₃)₄ → HfN₃O₁₀* + O* + NO*, in which further bonds part too), at about 10^4 s⁻¹. On W(110) DFT didn't search for a barrier on the way to that path's start, so the rate may be too high. On SiO₂ the precursor is taken up by reacting (O–H* + Hf(NO₃)₄ → O–Hf(NO₃)₃* + HNO₃), at about 10^1 s⁻¹. Its calculated uptake is at least tenfold faster on W(110) by all 3 methods. It's over 1 s⁻¹ on both by r²SCAN+rVV10 and optB88-vdW."}}, "run_times": {"about": "Measured hours of all the calculations that this pair draws on, most of which other records share. A card is a GPU.", "programs": ["dft", "dft", "PET-MAD-S 1.6.0", "simple-dftd3 1.7"], "r²SCAN+rVV10": {"core_hours": 1511.09, "card_hours": 0.17}, "rev-vdW-DF2": {"core_hours": 139.34}, "optB88-vdW": {"core_hours": 147.31}, "HSE06-D3(BJ)": {"core_hours": 49.38, "card_hours": 0.1}, "ωB97M-V": {"core_hours": 39.72, "card_hours": 0.19}, "searches, and other runs": {"core_hours": 605.49, "card_hours": 0.21}}}